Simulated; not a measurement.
{"formula": "Ba6Mg2In", "space_group": "Fmmm", "property": "plasma frequency and Fermi velocity", "method": {"name": "r²SCAN", "program": "The DFT code and BoltzTraP2 26.3.1", "known_error": "In our tests on 28 metals, its plasma frequencies missed the measured ones by 13% in the median and were mostly too high, most of all in the magnets Fe and FeSn, at 1.7 and 2.6 times the measured."}, "notes": ["BoltzTraP2 interpolated the bands from 561 irreducible k-points. The sums over the Fermi surface are at 300 K, without spin–orbit coupling. The plasma frequency is Drude's, unscreened. All electrons are taken to have one mean free path λ, which isn't calculated. Correlations that make electrons heavier are left out.", "These are the figures of the magnetic order that is given, and can change much with that order."], "caution": "The crystal's structure or ground state is in some doubt; see the notes after the results.", "values": {"plasma_frequency_eV": 2.29, "rms_fermi_velocity_1e5_m_per_s": 3.39, "resistivity_times_mean_free_path_1e-16_ohm_m2": 33.6, "lowest_plasma_frequency_eV": 1.93, "highest_plasma_frequency_eV": 2.56, "resistivity_times_mean_free_path_along_best_axis_1e-16_ohm_m2": 26.7, "resistivity_times_mean_free_path_along_worst_axis_1e-16_ohm_m2": 48.5, "spin_polarisation_of_current_percent": 5}, "structure": {"cell": {"a": 6.171, "b": 15.628, "c": 18.508}, "sites": [["Ba", "8h", 0, 0.3718, 0], ["Ba", "16m", 0, 0.1338, 0.1619], ["Mg", "8i", 0, 0, 0.3265], ["In", "4a", 0, 0, 0]], "relaxed_in": "r²SCAN", "starting_structure": "a calculated one from the Alexandria database"}, "ground_state": {"method": "r²SCAN", "program": "dft", "energy_above_hull_meV_per_atom": 15, "magnetic_order": "ferromagnetic", "kind_of_order_is_decided_in_this_method": false}, "notes_on_the_results": {"notes": ["The plasma frequency is 2.56 eV along a, 2.35 along c and 1.93 along b, with a root mean square of 2.29.", "The resistivity times λ is 26.7 × 10⁻¹⁶ Ω m² along a, 32.0 along c and 48.5 along b, with a harmonic mean of 33.6.", "The mean plasma frequency is 1.66 eV for the majority spin and 1.58 eV for the minority spin, which add in squares. In these sums the two spins have 0.43 and 0.43 states per eV and atom, with root-mean-square velocities of 3.47 and 3.31 × 10⁵ m/s. With one relaxation time, the current's spin polarisation is 5%, in favour of the majority spin.", "The remaining notes are on the crystal's structure and ground state.", "The magnetic order is undecided, since no order with opposed spins was tried. DFT often gives a metal weak moments that the real one lacks, so this one's may not be real."]}, "run_times": {"this_property": ["r²SCAN single point with band energies, 7 runs (9 atoms, 192 k-points, spin-polarised): from 32 s (bands at 121 k-points) to 71 s (bands at 561 k-points) on 16 vCPUs (AMD EPYC), summing to 6.4 min.", "BoltzTraP2, band interpolation and Boltzmann transport, 4 runs (9 atoms, 14 bands): from 3 s (44 irreducible k-points) to 4 s (561 irreducible k-points) on 4 vCPUs (AMD EPYC), summing to 14 s.", "Together these used 1.7 vCPU-hours."]}}